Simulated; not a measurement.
{"formula": "SrCaZnSbP", "space_group": "Cmc2_1", "property": "electric field gradients and quadrupole couplings", "method": {"name": "r²SCAN+rVV10", "program": "dft", "known_error": "In our tests on 74 crystals, 83 quadrupole couplings of various elements lay typically 10% from the measured ones, and within 25% four times in five, though small ones can be far off."}, "notes": ["The gradients are for atoms at rest. Vzz is the tensor's principal value of largest size. A coupling is the size of eQVzz/h, for the isotope's tabulated quadrupole moment Q (Stone, IAEA, INDC(NDS)-0833, 2021).", "Spin–orbit coupling is left out, which can move the gradients at and beside Sb. In our tests it moved some heavy elements' by next to nothing, and Bi's in Bi₂Se₃ by over half."], "caution": "The crystal's structure or ground state is in some doubt; see the notes after the results.", "structure": {"cell": {"a": 4.272, "b": 17.81, "c": 7.123}, "sites": [["Sr", "4a", 0, 0.0093, 0], ["Ca", "4a", 0, 0.1915, 0.2372], ["Zn", "4a", 0, 0.3642, 0.0627], ["Sb", "4a", 0, 0.1708, 0.7522], ["P", "4a", 0, 0.4225, 0.7712]], "relaxed_in": "r²SCAN+rVV10", "starting_structure": "a calculated one from the Open Quantum Materials Database"}, "values": {"sites": {"Sr": {"Vzz_1e21_V_per_m2": 5.91, "asymmetry": 0.14, "isotope": "87Sr", "quadrupole_coupling_size_MHz": 43.6, "highest_NQR_line_MHz": 7.25}, "Ca": {"Vzz_1e21_V_per_m2": 3.12, "asymmetry": 0.02, "isotope": "43Ca", "quadrupole_coupling_size_MHz": 3.08, "highest_NQR_line_MHz": 0.659}, "Zn": {"Vzz_1e21_V_per_m2": 12.4, "asymmetry": 0.28, "isotope": "67Zn", "quadrupole_coupling_size_MHz": 36.6, "highest_NQR_line_MHz": 10.8}, "Sb": {"Vzz_1e21_V_per_m2": -9.19, "asymmetry": 0.14, "Vzz_axis": "at 85° to its shortest bond (to Zn)", "isotope": "121Sb", "quadrupole_coupling_size_MHz": 121, "highest_NQR_line_MHz": 36.1}, "P": {"Vzz_1e21_V_per_m2": 4.05, "asymmetry": 0.53}}}, "ground_state": {"method": "r²SCAN+rVV10", "program": "dft", "energy_above_hull_meV_per_atom": 55, "magnetic_order": "none"}, "notes_on_the_results": {"notes": ["Among the atoms of Sb, Vzz lies along 2 different directions.", "By Löwdin's projections, Sb's p orbital along the axis of Vzz holds 1.49 electrons, and the two across it 1.41 each on average. These counts move charge from anions to cations, so they compare only between sites with like neighbours, and to about 0.03 electron. In our tests an imbalance of under 0.2 electron followed the gradient poorly.", "The remaining notes are on the crystal's structure and ground state.", "In r²SCAN+rVV10, a gap as narrow as this crystal's is often half the real one, or less."]}, "run_times": {"this_property": ["r²SCAN+rVV10 single point with electric field gradients (10 atoms, 162 k-points): 38 s on 4 vCPUs (AMD EPYC).", "r²SCAN+rVV10 single point (10 atoms, 162 k-points): 43 s on 4 vCPUs (AMD EPYC).", "Together these used 5.4 vCPU-minutes."]}}